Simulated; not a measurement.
{"formula": "AlTi4N3", "space_group": "P6_3/mmc", "property": "electron–phonon coupling and superconductivity", "method": {"name": "Harmonic phonons and their coupling to the electrons by linear response in r²SCAN, without spin–orbit coupling, and then the isotropic Eliashberg equations, with an assumed μ* of 0.13, the conventional value (arXiv:cond-mat/9604124), which we take at the phonons' root mean square energy", "program": "dft", "known_error": "In our tests on 39 superconductors it gave 0.3 to 5.5 times the measured transition temperature, and typically 1.3 times, on 20 its λ was typically 1.5 times the value inferred from experiment, and a few metals that hardly superconduct, or don't, got transitions of up to 12 K."}, "notes": ["The mesh of phonons stands for a supercell 12 Å wide. The electrons' smearing of 0.4 eV, with which the phonons were calculated, can hide a weak charge-density wave. For the sums over the Fermi surface, the phonons and their coupling were interpolated onto a much denser mesh.", "A transition temperature of zero means that none was found down to 0.1 K."], "caution": "Some of these results are doubtful; see the notes after them.", "structure": {"cell": {"a": 2.98, "c": 23.405}, "sites": [["Al", "2c", "1/3", "2/3", 0.25], ["Ti", "4e", 0, 0, 0.1544], ["Ti", "4f", "1/3", "2/3", 0.0539], ["N", "2a", 0, 0, 0], ["N", "4f", "1/3", "2/3", 0.6052]], "relaxed_in": "r²SCAN", "starting_structure": "a measured one from the Crystallography Open Database"}, "values": {"electron_phonon_coupling_lambda": 0.12, "lambda_by_the_element_that_moves": {"Al": 0.02, "Ti": 0.08, "N": 0.03}, "three_lowest_branches_share_of_lambda_percent": 10, "most_strongly_coupled_share_of_the_zone_that_gives_half_of_lambda_percent": 31, "superconducting_temperature_K": 0.0, "superconducting_temperature_at_other_mu_star_K": {"0.10": 0, "0.16": 0}, "superconducting_temperature_anisotropic_K": 0.0, "sommerfeld_coefficient_with_phonon_enhancement_mJ_per_K2_per_mol_of_formula_units": 2.8, "states_of_both_spins_at_fermi_level_per_eV_per_atom": 0.13, "plasma_energy_eV": 1.7, "root_mean_square_fermi_speed_1e6_m_per_s": 0.3, "coupling_weighted_logarithmic_mean_phonon_energy_meV": 36, "coupling_weighted_root_mean_square_phonon_energy_meV": 44, "lambda_times_mean_square_phonon_energy_meV2": 240, "phonon_energy_below_which_half_of_lambda_lies_meV": 33, "highest_phonon_energy_meV": 78}, "measured": ["Measured: Sommerfeld coefficient 1.02 mJ/(K²·mol of atoms) (adiabatic calorimetry).", "Measured: Sommerfeld coefficient 1.01 mJ/(K²·mol of atoms)."], "ground_state": {"method": "r²SCAN", "program": "dft", "energy_above_hull_meV_per_atom": 0, "magnetic_order": "none"}, "notes_on_the_results": {"notes": ["The density of states is averaged over much less than 0.1 eV, and a mean over that range differs from it.", "With an eighth of the points on the mesh for the Fermi surface, λ comes out 15% higher. That is usually mostly the coarser mesh's own error, and no error bar. The full mesh's density of states is within 3% of the converged one. The phonons' own mesh wasn't refined. At q = (0, 0, 0.5) and q = (0.5, 0, 0.5) in the reciprocal axes of the cell that is given, where a distortion would double the primitive cell, the phonons are merely interpolated, so an instability there could be missed.", "The remaining notes are on the crystal's structure and ground state.", "The ground state's bands, in r²SCAN, touch or overlap only slightly, and that functional can close a real gap."]}, "run_times": {"this_property": ["r²SCAN single point (16 atoms, 64 k-points): 8 s on 4 vCPUs (Intel Xeon).", "r²SCAN single point (16 atoms, 867 k-points): 7 s on 16 vCPUs (AMD EPYC).", "r²SCAN relaxation (16 atoms, 294 k-points, 4 steps): 10 s on 16 vCPUs (AMD EPYC).", "r²SCAN DFPT electron–phonon coupling with its ground state, Boltzmann resistivity and Eliashberg equations (16 atoms, 432 k-points, 16-point q-mesh, 8,192-point fine k- and q-mesh): 4.8 h on 60 vCPUs (Intel Xeon).", "Together these used 289 vCPU-hours."]}}